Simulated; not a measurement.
{"formula": "BaDy2O4", "space_group": "Pnma", "property": "relaxed structure and formation energy", "method": {"name": "r²SCAN", "program": "our DFT code", "known_error": "On compounds of trivalent lanthanides with 4f in the core in our tests, it missed measured volumes by 1.5% and five formation enthalpies by 0.1 eV per atom on average. Its competing phases and elements may have used any of our builds. Put on one zero, their energies agreed within 0.13 meV per atom in nine of ten, but about one magnetic run in fifty ended in another state."}, "notes": ["A learned potential took the relaxation's first steps, and DFT finished it. No distortion of lower symmetry was looked for, except any that an order of spins or orbitals brings, so the crystal may be unstable against one.", "The hull is built from a list of measured and predicted phases of these elements, in the same method. Most of those were relaxed by a learned potential and then loosely by DFT, which in a few left the potential's cell as it was.", "A label such as Dy1 counts that element's sites, in the structure's order.", "The formation energy is relative to bcc Ba, hcp Dy (taken without spin, though weak 5d moments would lower that metal by about 20 meV per atom in r²SCAN with 4f frozen) and O₂ molecules.", "Dy is calculated as trivalent, with its 4f electrons held in the core, so their moment and levels are left out. Its PAW file is pslibrary's, regenerated with an added f projector that was set by agreement with VASP.", "Holding 4f in the core leaves false steps in formation energy from one lanthanide to the next. In our tests against measurement, and relative to La₂O₃, the sesquioxides in plain r²SCAN are bound too weakly by 0.4 eV for each Pr, 0.25 for Nd and 0.1 for Sm, and too strongly by up to 0.1 for Tb to Er and 0.2 for Tm. Gd's and Lu's, with 4f in the valence, are 0.15 and 0.2 too weak on that scale. The steps are smaller in alloys. The energy above the hull mostly cancels these steps. A frozen 4f shell overstates the lanthanides' contraction. In our r²SCAN tests against measured cells, insulators' volumes were typically 2% too large with Pr or Nd and 1 to 2% too small with Dy to Tm, against 0.5% too large with Y, La or Lu.", "The gap in r²SCAN is usually too narrow, but the 4f levels that are left out, above all Pr's and Tb's, can really lie inside a wide gap, and make the real one narrower still."], "caution": "Some of these results are doubtful; see the notes after them.", "structure": {"cell": {"a": 10.405, "b": 3.453, "c": 12.108}, "sites": [["Ba", "4c", 0.2471, 0.25, 0.149], ["Dy", "4c", 0.0742, 0.25, 0.389], ["Dy", "4c", 0.0777, 0.25, 0.8908], ["O", "4c", 0.0704, 0.25, 0.5744], ["O", "4c", 0.2902, 0.25, 0.8408], ["O", "4c", 0.3841, 0.25, 0.5181], ["O", "4c", 0.4817, 0.25, 0.2828]], "relaxed_in": "r²SCAN", "before_relaxation": {"source": "a calculated one from the Materials Project", "space_group": "Pnma", "cell": {"a": 10.427, "b": 3.46, "c": 12.122}, "sites": [["Ba", "4c", 0.2471, 0.25, 0.1492], ["Dy", "4c", 0.0742, 0.25, 0.3891], ["Dy", "4c", 0.0775, 0.25, 0.8908], ["O", "4c", 0.0694, 0.25, 0.5741], ["O", "4c", 0.2901, 0.25, 0.8411], ["O", "4c", 0.3848, 0.25, 0.5175], ["O", "4c", 0.4817, 0.25, 0.2826]]}}, "values": {"formation_energy_eV_per_atom": -3.612, "energy_above_hull_meV_per_atom": 0, "band_gap_eV": 3.78, "gap_is_direct": true, "least_direct_gap_eV": 3.78, "density_g_per_cm3": 8.04, "volume_Å3_per_atom": 15.54, "magnetic_order_without_4f_moments": "none", "dimensions_of_bonding": 3, "is_polar": false, "nearest_neighbours_Å": {"Dy–O": 2.25, "Ba–O": 2.71}, "neighbours": {"Ba": "8 O at 2.71 to 2.93 Å", "Dy1 and Dy2": "6 O at 2.25 to 2.35 Å [DyO₆ octahedron, angles 78 to 105°]", "O1 and O2": "3 Dy at 2.25 to 2.33 Å and 2 Ba at 2.72 to 2.92 Å", "O3": "3 Dy (1 at 2.30 and 2 at 2.35 Å) and 2 Ba at 2.71 Å", "O4": "3 Dy (2 at 2.25 and 1 at 2.29 Å) and 2 Ba at 2.88 and 2.93 Å"}, "shortest_distances_of_other_pairs_Å": {"Ba–Dy": 3.42, "Ba–Ba": 3.45, "Dy–Dy": 3.45}, "lowest_mixture_of_other_formulas": [{"formula": "Ba3Dy4O9", "space_group": "R32", "share_of_atoms": 0.762, "formation_energy_eV_per_atom": -3.485, "structure_is_from": "the Materials Project"}, {"formula": "Dy2O3", "space_group": "Ia-3", "share_of_atoms": 0.238, "formation_energy_eV_per_atom": -3.911, "structure_is_from": "the Materials Project"}], "energy_above_that_mixture_meV_per_atom": -26}, "measured": ["The measured magnetic order is antiferromagnetic, in up-up-down-down chains, at 0.07 K, by neutron diffraction, on a powder (Prévost et al., arXiv:1805.04694, 2018). The calculation holds the 4f electrons of Dy in the core, and so leaves out their moments.", "The measured effective moment of the f ion is 10.6 μB, up to 300 K, from a Curie–Weiss fit, on a powder (Prévost et al., arXiv:1805.04694, 2018).", "A real order can be non-collinear, or repeat over a longer distance than any of the few arrangements that are calculated."], "notes_on_the_results": {"notes": ["Through its 8 O, Ba shares faces with 2 Ba and 2 Dy, edges with 5 Dy, and corners with 2 Ba and 8 Dy. Through its 6 O, Dy1 shares faces with 2 Ba, edges with 4 Dy, and corners with 6 Ba and 4 Dy (Dy–O–Dy 122 to 130°). Through its 6 O, Dy2 shares edges with 5 Ba and 4 Dy, and corners with 2 Ba and 4 Dy (Dy–O–Dy 122 to 130°).", "Learned potentials relaxed some other structures of this formula and put them higher, and DFT didn't calculate them, so one may still be lower. The nearest is in space group Cmcm, and is estimated to lie about 40 meV per atom higher.", "The relaxed crystal is itself among the listed phases, one from the Materials Project, and the Materials Project or the COD lists a sample in its space group.", "No moments survive from a start with parallel spins.", "The band gap is direct, at Γ."]}, "run_times": {"relaxation_and_ground_state": ["The learned potential PET-OMat, first guess at the structure, which DFT may not use (28 atoms): 10 s on 4 vCPUs (AMD EPYC).", "Our DFT code, r²SCAN single point (28 atoms, 24 k-points, spin-polarised): 22 s on 4 vCPUs (AMD EPYC 9R45).", "Our DFT code, r²SCAN single point (28 atoms, 108 k-points): 10 s on 16 vCPUs (AMD EPYC).", "Our DFT code, r²SCAN relaxation (28 atoms, 24 k-points, 5 steps): 55 s on 4 vCPUs (Intel Xeon Platinum 8259CL).", "Our DFT code, r²SCAN single point with band energies, 2 runs (28 atoms, 24 k-points): 20 s (bands at 4 k-points) and 80 s (bands at 52 k-points) on 4 vCPUs (Intel Xeon).", "Together these used 15 vCPU-minutes."]}}